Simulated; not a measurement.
{"formula": "HfNi2Si3", "space_group": "I4/mmm", "property": "Bader charges", "method": {"name": "r²SCAN, with Bader's analysis of the density", "program": "our DFT code", "known_error": "In our tests on over 100 crystals, our DFT code's and VASP's mean charges of an element differed by 0.01 e in the median, and by about 0.3 e at most, in perchlorates, where our DFT code's match a calculation with all the electrons."}, "notes": ["Sites are numbered by element in the order of the structure's list, and are given only where an element's atoms differ by 0.05 e or more.", "A Bader charge is not an oxidation state: in a salt it's usually smaller, and in an alloy it also counts how the atoms share the space.", "Our own script averages the atoms' charges, and gives any maximum of the density on a bond between two like atoms of a non-metal or metalloid to those atoms.", "Electrons between the atoms, as in an electride, count as an atom's unless the density has a maximum there.", "The values leave out spin–orbit coupling."], "values": {"mean_charges_e": {"Hf": 1.77, "Ni": -1.06, "Si": 0.12}, "charges_of_unlike_sites_e": {"Ni1": -0.67, "Ni2": -1.45, "Si1": -0.08, "Si2": 0.22}, "mean_basin_volumes_Å3": {"Hf": 13.3, "Ni": 13.9, "Si": 13.8}}, "structure": {"cell": {"a": 3.762, "c": 23.312}, "sites": [["Hf", "4e", 0, 0, 0.1503], ["Ni", "4d", 0, 0.5, 0.25], ["Ni", "4e", 0, 0, 0.3999], ["Si", "4e", 0, 0, 0.3049], ["Si", "8g", 0, 0.5, 0.0505]], "relaxed_in": "r²SCAN", "starting_structure": "a calculated one, made by putting other elements into a structure from the Materials Project or the Crystallography Open Database and relaxing it with the learned potential PET-OMat"}, "ground_state": {"method": "r²SCAN", "program": "our DFT code", "energy_above_hull_meV_per_atom": 0, "magnetic_order": "none"}, "run_times": {"this_property": ["Our DFT code, r²SCAN single point with Bader charges (12 atoms, 675 k-points): 71 s on 4 vCPUs (AMD EPYC)."]}}